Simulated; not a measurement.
{"formula": "CaAu4Ga2Sn", "space_group": "R-3m", "property": "Mössbauer parameters", "of": {"nucleus": "197Au"}, "method": {"name": "r²SCAN", "program": "dft", "known_error": "Those of linear gold(I) were 11 to 38% too small, and those of square-planar gold(III) up to 1.9 mm/s off, most of all where the measured one is near zero."}, "notes": ["Spin–orbit coupling is left out, which can move the gradients at and beside Au and Sn. In our tests it moved some heavy elements' by next to nothing, and Bi's in Bi₂Se₃ by over half.", "The line was fitted to shifts from −1.47 to +2.45 mm/s, so one outside that range may be further off."], "caution": "Some of these results are doubtful; see the notes after them.", "values": {"sites": {"Au1": {"isomer_shift_mm_per_s": null, "quadrupole_splitting_mm_per_s": 0.44, "Vzz_1e21_V_per_m2": 4.15, "asymmetry": 0, "Vzz_axis": "along c"}, "Au2": {"isomer_shift_mm_per_s": null, "quadrupole_splitting_mm_per_s": 0.75, "Vzz_1e21_V_per_m2": 7.06, "asymmetry": 0, "Vzz_axis": "along c"}}}, "structure": {"cell": {"a": 4.337, "c": 30.563}, "sites": [["Ca", "3a", 0, 0, 0], ["Au", "6c", 0, 0, 0.1187], ["Au", "6c", 0, 0, 0.3958], ["Ga", "6c", 0, 0, 0.2574], ["Sn", "3b", 0, 0, 0.5]], "relaxed_in": "r²SCAN", "starting_structure": "a calculated one from the Alexandria database"}, "ground_state": {"method": "r²SCAN", "program": "dft", "energy_above_hull_meV_per_atom": 84, "magnetic_order": "none"}, "notes_on_the_results": {"notes": ["The parameters are for atoms at rest. Velocities are for the γ ray of 77.3 keV. The splitting has the sign of eQVzz, for the ground level's tabulated quadrupole moment Q of +547 mb (Stone, IAEA, INDC(NDS)-0833, 2021). A site's number counts its element's sites in the structure's order.", "At Au1 the isomer shift comes out as +2.62 mm/s.", "At Au1, a coarser mesh of k-points changes the quadrupole splitting by 0.02 mm/s.", "At Au2 the isomer shift comes out as +5.27 mm/s.", "By Löwdin's projections in the DFT code, Au1's d orbitals hold 9.65 electrons, and dxy + dx²−y² − (dxz + dyz)/2 − dz² is −0.03, with z along the axis of Vzz; Au2's d orbitals hold 9.61 electrons, and dxy + dx²−y² − (dxz + dyz)/2 − dz² is −0.07, with z along the axis of Vzz. These counts move charge from anions to cations, so they compare only between sites with like neighbours, and to about 0.03 electron. A positive imbalance makes Vzz more positive, but uneven p orbitals, which aren't counted, often outweigh it.", "The isomer shift is against a source in Pt, from the density at the nucleus by a straight line that is fitted to the measured shifts of 12 sites. It misses those by nearly a fifth of their range, so the shift isn't given as a value."]}, "run_times": {"this_property": ["r²SCAN single point with electric field gradients (8 atoms, 2,700 k-points): 62 s on 4 vCPUs (Intel Xeon).", "r²SCAN single point with electric field gradients on a coarser k-mesh as a check (8 atoms, 1,350 k-points): 34 s on 4 vCPUs (Intel Xeon).", "r²SCAN single point (8 atoms, 675 k-points): 31 s on 4 vCPUs (Intel Xeon).", "Together these used 8.5 vCPU-minutes."]}}